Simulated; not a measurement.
{"formula": "Hg3Se2Cl2", "space_group": "I2_13", "property": "Raman spectrum", "method": {"name": "harmonic modes at Γ, from force constants by displacements in r²SCAN+rVV10, and Born charges and Raman tensors by perturbation theory in r²SCAN, with Placzek's formula for a powder's areas at 532 nm and 300 K, off resonance", "program": "The DFT code, with our own scripts for the modes, their symmetries and their areas", "known_error": "In our tests on 40 insulators, half of 110 measured Raman lines were met within 1.4%, and nine in ten within 7%; the line of largest area was the one that is measured strongest in 8 of 10 crystals (whose spectra we took from memory), and no efficiency was set against a measured one."}, "notes": ["Strongest means of largest area. Widths aren't calculated, and a narrow line may stand taller.", "Only a few kinds of bond are examined in naming a mode's motion, so it may also stretch others.", "Polar modes are given at their transverse frequencies, with only the Raman area that is scattered within about 15 cm⁻¹ of those. Their longitudinal and oblique waves scatter at other frequencies, and are left out of the lines, the total and the shares.", "Stability away from Γ wasn't calculated.", "The values leave out spin–orbit coupling.", "The remaining notes are on the crystal's structure and ground state.", "The gap in r²SCAN+rVV10 is typically 20 to 30% too narrow, by our tests."], "caution": "Some of these results are doubtful; see the notes after them.", "structure": {"cell": {"a": 9.058}, "sites": [["Hg", "12b", 0.3084, 0, 0.25], ["Se", "8a", 0.2768, 0.2768, 0.2768], ["Cl", "8a", 0.0189, 0.0189, 0.0189]], "relaxed_in": "r²SCAN+rVV10", "starting_structure": "a measured one from the Crystallography Open Database"}, "values": {"lines_allowed_by_symmetry": 16, "strongest_line_cm-1": 181, "strongest_line_percent_of_area": 31, "strongest_line_efficiency_1e-9_per_cm_per_sr": 1700, "total_efficiency_1e-9_per_cm_per_sr": 5600, "lines": [{"frequency_cm-1": 25, "symmetry": "T", "area_percent_of_strongest": null, "kinetic_energy_and_motion": "Hg 97%"}, {"frequency_cm-1": 35, "symmetry": "T", "area_percent_of_strongest": null, "kinetic_energy_and_motion": "Hg 64%, Se 36%"}, {"frequency_cm-1": 41, "symmetry": "E", "area_percent_of_strongest": null, "kinetic_energy_and_motion": "Hg 98%"}, {"frequency_cm-1": 51, "symmetry": "A", "area_percent_of_strongest": 73, "kinetic_energy_and_motion": "Hg 100%"}, {"frequency_cm-1": 58, "symmetry": "T", "area_percent_of_strongest": 14, "kinetic_energy_and_motion": "Hg 78%, Se 20%"}, {"frequency_cm-1": 78, "symmetry": "T", "area_percent_of_strongest": 2, "kinetic_energy_and_motion": "Hg 87%"}, {"frequency_cm-1": 83, "symmetry": "A", "area_percent_of_strongest": 10, "kinetic_energy_and_motion": "Cl 95%"}, {"frequency_cm-1": 94, "symmetry": "T", "area_percent_of_strongest": "<1", "kinetic_energy_and_motion": "Cl 90%"}, {"frequency_cm-1": 104, "symmetry": "E", "area_percent_of_strongest": 11, "kinetic_energy_and_motion": "Cl 71%, Se 27%"}, {"frequency_cm-1": 110, "symmetry": "T", "area_percent_of_strongest": 14, "kinetic_energy_and_motion": "Cl 75%"}, {"frequency_cm-1": 132, "symmetry": "T", "area_percent_of_strongest": 19, "kinetic_energy_and_motion": "Cl 94%"}, {"frequency_cm-1": 181, "symmetry": "A", "area_percent_of_strongest": 100, "kinetic_energy_and_motion": "Se 96%; stretches Hg–Se"}, {"frequency_cm-1": 182, "symmetry": "T", "area_percent_of_strongest": 4, "kinetic_energy_and_motion": "Se 81%, Cl 19%; stretches Hg–Se"}, {"frequency_cm-1": 183, "symmetry": "E", "area_percent_of_strongest": 75, "kinetic_energy_and_motion": "Se 72%, Cl 28%; stretches Hg–Se"}, {"frequency_cm-1": 209, "symmetry": "T", "area_percent_of_strongest": 1, "kinetic_energy_and_motion": "Se 61%, Hg 38%; stretches Hg–Se"}, {"frequency_cm-1": 221, "symmetry": "T", "area_percent_of_strongest": "<1", "kinetic_energy_and_motion": "Se 59%, Hg 39%; stretches Hg–Se"}], "optical_modes_by_where_symmetry_allows_them": {"Raman": "3A + 3E", "Raman and infrared": "10T"}, "mean_electronic_permittivity": 5.53}, "ground_state": {"method": "r²SCAN+rVV10", "program": "dft", "energy_above_hull_meV_per_atom": 0, "magnetic_order": "none"}, "notes_on_the_results": {"notes": ["Its lines under 50 cm⁻¹ aren't counted among the strongest, in the shares or in the efficiencies. They lie close to the laser's own line, and their areas go nearly as the inverse square of an unsure frequency. As calculated, and in percent of the strongest line above 50 cm⁻¹, those areas are 44 at 25, 8 at 35 and 18 at 41 cm⁻¹.", "The line at 183 cm⁻¹ is 75% as strong as the strongest, so the calculation's error could make them change places.", "A spectrum might not resolve the strongest and the lines at 182.1 and 182.9 cm⁻¹. As one line, they would have an efficiency of 3078 × 10⁻⁹ per cm and steradian, but only vibrations that symmetry makes equal count as one line here.", "In the vibration at 181 cm⁻¹, with the largest move of an atom taken as 0.1 Å, the first-order changes of length include +0.06 Å for Hg–Se (2.54 Å long).", "With a least direct gap of only 2.29 eV in r²SCAN+rVV10, the Raman strengths are rough, and in our test a gap of 1.2 eV gave ZnO the wrong strongest line. They grow fast as a gap narrows, so any error in the gap shows in them, and a laser of 2.33 eV that is near the real gap, or above it, gives other strengths, by resonance."]}, "run_times": {"this_property": ["r²SCAN+rVV10 finite-difference Γ-point phonons with their ground state (14 atoms, 4×4×4 k-mesh): 98 s on 16 vCPUs (Intel Xeon).", "r²SCAN DFPT permittivity and Born charges with their ground state (14 atoms, 4×4×4 k-mesh, further k-points of its own for the field's response): 21 s on 16 vCPUs (AMD EPYC).", "r²SCAN DFPT Raman tensors and χ⁽²⁾ with their ground state (14 atoms, 3×3×3 k-mesh, 5×5×5 k-mesh for the density and further k-points of its own for the field's response): 1.8 min on 16 vCPUs (Intel Xeon).", "Together these used 60 vCPU-minutes."]}}